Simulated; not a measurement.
{"material": "anatase TiO₂ with 1 Nd for Ti and 1 Ta for Ti in 8 formula units, in the lowest arrangement found, stress-free", "wanted": "its permittivity, soft modes and gap, as a capacitor's dielectric", "series": ["anatase TiO₂ with 1 M for Ti and 1 Ta for Ti in 8 formula units, in the lowest arrangement found, stress-free: M changes", "anatase TiO₂ with 1 Nd for Ti in 8 formula units, made neutral, in the lowest arrangement found, stress-free: what makes it neutral changes", "anatase TiO₂ with 1 Nd for Ti and 1 M for Ti in 8 formula units, in the lowest arrangement found, stress-free: M changes", "anatase TiO₂ with n times 1 Nd for Ti and 1 Ta for Ti, in the lowest arrangement found, stress-free: the share changes"], "method": "Plane-wave PAW DFT in VASP 6.6.1 (a patched build, r10), at 0 K and without spin, in a neutral periodic cell, Ti₆NdTaO₁₆. It has a cutoff of 600 eV, mostly the GW potentials, a correction for Pulay stress, and 8 k-points, moved a quarter of a step off Γ. The 4f shell of Nd is held in the core. The learned potential PET-MAD relaxed all 3 distinct arrangements of the added and missing atoms. It then searched for distortions from 40 shaken starts, and PBEsol relaxed its lowest 3 minima and went on from the lowest. Each functional relaxed the atoms and the lattice itself, and went on downhill wherever a vibration at Γ was unstable, alone or with a strain, whose stiffness was taken from the learned potential. So only distortions with this cell's period were tried. Force constants are by central differences: along all 69 directions in PBEsol, and along the soft and polar ones (25 in r²SCAN+rVV10 and 31 in the LDA) in the others, with PBEsol's between the rest. Optical permittivities and Born charges are by perturbation theory, which VASP doesn't have for meta-GGAs. So each permittivity that is labelled r²SCAN+rVV10 has that functional's structure and forces, but PBEsol's optical part and Born charges on that structure. For fields of 1 MV/cm, the atoms are relaxed at fixed strain under the field's forces on their zero-field Born charges, with the symmetry that the field leaves. Gaps are on a finer mesh through Γ. A hybrid's is for the r²SCAN+rVV10 structure, as PBEsol's gap there plus the hybrid's change from it on a coarse mesh. The dielectric-dependent hybrid is PBE0 with its share of exact exchange set to 1 over PBEsol's mean optical permittivity there.", "definitions": "Permittivities are relative and at fixed strain, for one domain with classical ions at 0 K, and have no part from moving walls, hopping defects or carriers. a, b and c are the conventional axes of the ideal anatase structure, as this cell deforms them. Where it shears them, values along a, b and c are along the three perpendicular directions that lie nearest to them. A mean is a third of the trace. A numerical range is for every force constant being 0.1 eV/Å² stiffer or softer, and a permittivity is given as over a value where a direction that carries a dipole is too flat to resolve. The permittivity between two fields is the change in electric displacement over the change in field, each applied to the relaxed cell. An axis's soft mode is the lowest transverse vibration that gives at least a tenth of the ions' permittivity along it, or else the one that gives most. Where several give about a tenth, a slight change in the forces can change which that is. A negative frequency is an imaginary one. A polar distortion is one that allows a polarisation which the ions on their ideal sites wouldn't, and may be only a dopant's off-centring. Shifts are from the nearest ideal sites, less the anions' mean shift. Their polarisation has no part from the electrons, and includes that of the atoms that move around a dopant or vacancy, which isn't ferroelectricity. Space groups hold within 0.012 Å, and coordinations are Hoppe's effective ones. A cell's framework is the bonds of the cations on Ti's sites, up to 1.3 times each one's mean length. The cell counts as its phase while it keeps most of the ideal framework's bonds, gains few others, and keeps roughly its shape, so it may be tilted, distorted, or rebuilt around a dopant.", "known_errors": ["Against measurements, where the first method is judged by marks that were set beforehand. In these checks alone, a cell with any polar distortion counts as having a 1/ε of 0, since none of the measured crystals is ferroelectric.", "1/ε of rutile, anatase, SnO₂ and GeO₂ at room temperature, in r²SCAN+rVV10, PBEsol and the LDA: 7 values are off by a mean 27%, 31% and 21%, or with signs −23%, −31% and −19% (mark 20%). That misses.", "1/ε of rutile, titanates and BaZrO₃ under 50 K, in r²SCAN+rVV10, PBEsol and the LDA: 6 values are off by a mean 32%, 49% and 31%, or with signs −27%, −49% and −2.7% (mark 20%). That misses.", "1/ε between undoped oxides or their axes, in r²SCAN+rVV10, PBEsol and the LDA: 20 changes are off by 23%, 24% and 26% of their mean size (mark 50%); the sign is right in 20, 20 and 20 of 20 (mark 80%). That passes. Scored again afterwards, with each polar cell's own permittivity: 20 changes are off by 24%, 26% and 26% of their mean size; the sign is right in 20, 19 and 20 of 20.", "1/ε with doping or alloying, in rutile, perovskites and MgO, where Al in rutile has only a sign, in r²SCAN+rVV10, PBEsol and the LDA: 7 changes are off by 132%, 122% and 136% of their mean size (mark 50%); the sign is right in 8, 5 and 7 of 10 (mark 80%). That misses. Scored again afterwards, with each polar cell's own permittivity: 7 changes are off by 62%, 72% and 63% of their mean size; the sign is right in 8, 6 and 7 of 10.", "SrTiO₃'s permittivity between ±1 MV/cm at room temperature, from a fit that is probably extrapolated, and which of two directions in rutile a field lowers more, in r²SCAN+rVV10, PBEsol and the LDA: 1 value is off by 39%, 54% and 17%, or with signs 39%, 54% and 17% (mark 30%); the sign is right in 1, 1 and 1 of 1 (mark 100%). That misses.", "Undoped oxides' soft modes at room temperature, in r²SCAN+rVV10, PBEsol and the LDA: 11 values are off by a mean 17%, 27% and 15%, or with signs −14%, −27% and −9% (mark 15%). That misses.", "Undoped oxides' lattice constants at room temperature, in r²SCAN+rVV10, PBEsol and the LDA: 12 values are off by a mean 0.2%, 0.3% and 1.2%, or with signs −0.2%, −0.3% and −1.2% (mark 0.5%). That passes.", "Undoped oxides' optical permittivity, which for the first method is PBEsol's on its structure, in r²SCAN+rVV10, PBEsol and the LDA: 7 values are off by a mean 15%, 16% and 15%, or with signs 15%, 16% and 15% (mark 10%). That misses.", "Undoped oxides' gaps, mostly optical ones, in HSE06, the dielectric-dependent hybrid, r²SCAN+rVV10, PBEsol and the LDA: 18 values are off by a mean 8%, 6%, 29%, 42% and 40%, or with signs −2.6%, 3.0%, −29%, −42% and −40% (mark 10%); 11 changes are off by 38%, 20%, 38%, 48% and 43% of their mean size (mark 50%); the sign is right in 10, 11, 10, 9 and 10 of 11 (mark 80%). That passes.", "A ferroelectric cell's permittivity is that of one frozen domain. So a dopant or strain that makes it more polar can lower it here, and yet raise it at room temperature, by bringing the Curie point nearer. No such permittivity has a check against measurements.", "A finer k-mesh moved a soft mode's force constant by up to 0.1 eV/Å² in rutile, anatase and SrTiO₃, which is about 3% of a permittivity of 100, and 30% of one of 1,000. Equivalent axes can differ by as much. Four cases were repeated whole on finer meshes, which moved their gaps by under 1%.", "In the first 63 repeats in Quantum ESPRESSO, with other potentials, PBEsol's 1/ε differed by a median 3%. Soft crystals differed more: KTaO₃'s permittivity was about 330 here and 2,500 there, and BaO's 109 and 75.", "A doped cell is one arrangement, and not an average over them. So the arrangement, and the cell's shape, can decide the sign of a change, and of a trend with the share.", "The learned potential slightly favours polar forms. Of the first 135 cells that were searched again from another seed, two ended lower, by 1 and 4 meV per formula unit. "], "doubts": ["Some of these results are doubtful; see the notes after them."], "static_permittivity_along_a_b_c": {"r²SCAN+rVV10": [63.7, 45.7, 25.0], "PBEsol": [50.1, 52.1, 25.9], "LDA": [71.4, 41.2, 23.2]}, "mean_static_permittivity": {"r²SCAN+rVV10": 44.8, "PBEsol": 42.7, "LDA": 45.3}, "principal_static_permittivities": {"r²SCAN+rVV10": [23.3, 45.7, 65.3], "PBEsol": [24.0, 50.6, 53.4], "LDA": [23.1, 41.2, 71.5]}, "optical_permittivity_along_a_b_c": {"PBEsol on the r²SCAN+rVV10 structure": [5.98, 6.1, 5.48], "PBEsol": [5.88, 6.07, 5.43], "LDA": [6.05, 6.18, 5.53]}, "along b (the most polarisable axis in PBEsol)": {"static_permittivity's_numerical_range": {"r²SCAN+rVV10": [45.0, 46.6], "PBEsol": [51.0, 53.3], "LDA": [40.7, 41.8]}, "permittivity_between_fields_of_±1_MV_per_cm": {"r²SCAN+rVV10": 46.2, "PBEsol": 51.6, "LDA": 41.2}, "polarisation_gained_in_each_field_uC_per_cm2": {"r²SCAN+rVV10": [4.17, 3.83], "PBEsol": [4.56, 4.41], "LDA": [3.66, 3.45]}, "energy_stored_in_each_field_J_per_cm3": {"r²SCAN+rVV10": [2.12, 1.89], "PBEsol": [2.29, 2.16], "LDA": [1.84, 1.71]}}, "soft_mode_along_a_b_c_per_cm": {"r²SCAN+rVV10": [86, 138, 351], "PBEsol": [239, 126, 352], "LDA": [76, 246, 370]}, "its_share_of_the_ions'_permittivity": {"r²SCAN+rVV10": [0.14, 0.1, 0.1], "PBEsol": [0.14, 0.14, 0.13], "LDA": [0.47, 0.17, 0.12]}, "the_cell's_lowest_and_highest_optical_vibration_per_cm": {"PBEsol": [43, 914]}, "gap_eV": {"r²SCAN+rVV10": 2.62, "PBEsol": 2.15, "LDA": 2.23, "HSE06": 3.77, "dielectric-dependent hybrid": 3.78}, "dielectric-dependent_hybrid's_share_of_exact_exchange": 0.171, "space_group": {"r²SCAN+rVV10": "P1, with a polar distortion", "PBEsol": "P1, with a polar distortion", "LDA": "P1, with a polar distortion"}, "a_b_c_A": {"r²SCAN+rVV10": [3.81, 3.768, 10.397], "PBEsol": [3.833, 3.777, 10.34], "LDA": [3.77, 3.733, 10.323]}, "angles_deg": {"r²SCAN+rVV10": [91.4, 90.6, 90.0], "PBEsol": [90.9, 90.0, 89.8], "LDA": [91.5, 90.9, 90.1]}, "volume_per_formula_unit_A3": {"r²SCAN+rVV10": 37.3, "PBEsol": 37.42, "LDA": 36.3}, "mean_polar_shift_of_Ti_along_a_b_c_A": {"r²SCAN+rVV10": [-0.003, 0.026, -0.075], "PBEsol": [-0.024, 0.021, -0.07], "LDA": [0.015, 0.029, -0.077]}, "polarisation_of_the_ions'_shifts_by_formal_charges_uC_per_cm2": {"r²SCAN+rVV10": 6.0, "PBEsol": 5.7, "LDA": 7.2}, "what_explains_them_in_r²SCAN+rVV10": {"by_element": {"Ti": {"mean_bond_A": 1.938, "shortest_bond_A": 1.781, "coordination": 5.6, "largest_shift_A": 0.37, "mean_PBEsol_born_charge_along_a_b_c_e": [6.14, 6.12, 5.17]}, "Nd": {"mean_bond_A": 2.314, "shortest_bond_A": 2.228, "coordination": 5.8, "largest_shift_A": 0.16, "mean_PBEsol_born_charge_along_a_b_c_e": [4.19, 3.82, 4.5]}, "Ta": {"mean_bond_A": 1.971, "shortest_bond_A": 1.92, "coordination": 5.9, "largest_shift_A": 0.15, "mean_PBEsol_born_charge_along_a_b_c_e": [7.07, 8.8, 7.14]}, "O": {"largest_shift_A": 0.73, "mean_PBEsol_born_charge_along_a_b_c_e": [-3.01, -3.08, -2.67]}}, "framework's_bonds": {"ideal": 48, "lost": 1, "new": 0}, "valence_edge": {"over_the_mean_potential_at_the_oxygen_cores_eV": 122.34, "elements'_shares": {"O": 0.96}}, "conduction_edge": {"over_the_mean_potential_at_the_oxygen_cores_eV": 124.96, "elements'_shares": {"Ti": 0.93}}}, "changes": {"from": "anatase TiO₂, stress-free", "1000 over the mean static permittivity": {"r²SCAN+rVV10": 1.3, "PBEsol": 4.1, "LDA": -0.3, "methods_agree_on_the_sign": "too close to tell"}, "the permittivity between fields of ±1 MV/cm along the most polarisable axis": {"r²SCAN+rVV10": -11.1, "PBEsol": -11.0, "LDA": -11.9, "methods_agree_on_the_sign": "yes"}, "the gap, in eV": {"r²SCAN+rVV10": 0.07, "PBEsol": 0.01, "LDA": 0.12, "HSE06": 0.08, "dielectric-dependent hybrid": 0.28, "methods_agree_on_the_sign": "too close to tell"}}, "wholly_in_r²SCAN+rVV10": {"method": "The same structure and force constants, with r²SCAN+rVV10's own optical permittivity and Born charges, from finite fields on a k-mesh of their own. In tests in PBEsol, such meshes made the optical permittivity 2 to 3% too low.", "static_permittivity_along_a_b_c": [61.4, 43.8, 24.0], "optical_permittivity_along_a_b_c": [5.41, 5.49, 5.02]}, "r²SCAN+rVV10_structure": {"cell_A": [[3.811, 3.768, -0.068], [3.81, -3.767, 0.028], [0.053, 0.122, -10.396]], "fractional_positions": {"Ti": "0.9977 0.5163 0.5333; 0.2326 0.2606 0.2268; 0.0098 0.9930 0.9961; 0.2615 0.7333 0.7662; 0.7590 0.2317 0.7668; 0.5060 0.4919 0.9963", "Nd": "0.4894 0.0269 0.5007", "Ta": "0.7447 0.7486 0.2342", "O": "0.9706 0.4680 0.2241; 0.0570 0.4547 0.7213; 0.0115 0.9829 0.8107; 0.4978 0.0117 0.2766; 0.2718 0.2256 0.0378; 0.1948 0.3203 0.4288; 0.5304 0.9788 0.7336; 0.0125 0.9789 0.1921; 0.1894 0.7872 0.5836; 0.2394 0.7229 0.9580; 0.5256 0.4970 0.8110; 0.7282 0.3201 0.5860; 0.7350 0.7623 0.0382; 0.7875 0.7203 0.4244; 0.7714 0.2550 0.9609; 0.4765 0.5123 0.1921"}}, "notes_on_the_results": {"doubts": ["In r²SCAN+rVV10, PBEsol and the LDA the cell is polar, so its permittivity may be a frozen ferroelectric's, and far from that at room temperature."]}, "run_times": ["a search with the learned potential PET-MAD (24 atoms): 189 s on 16 vCPUs (AMD EPYC).", "PBEsol relaxation in VASP, 4 runs (24 atoms): 227 to 513 s each on 16 vCPUs (AMD EPYC, Intel Xeon).", "PBEsol forces on displaced atoms in VASP, 6 runs (24 atoms): 846 to 1,548 s each on 16 vCPUs (AMD EPYC, Intel Xeon).", "r²SCAN+rVV10 relaxation in VASP, 3 runs (24 atoms): 733 to 1,263 s each on 16 vCPUs (AMD EPYC, Intel Xeon).", "PBEsol permittivity and Born charges by perturbation theory in VASP, 2 runs (24 atoms): 664 to 914 s each on 16 vCPUs (AMD EPYC).", "r²SCAN+rVV10 forces on displaced atoms in VASP, 7 runs (24 atoms): 510 to 1,461 s each on 16 vCPUs (AMD EPYC, Intel Xeon).", "r²SCAN+rVV10 relaxation under constant forces in VASP, 2 runs (24 atoms): 829 to 857 s each on 16 vCPUs (AMD EPYC).", "r²SCAN+rVV10 levels on a fine mesh in VASP (24 atoms): 648 s on 16 vCPUs (AMD EPYC).", "PBEsol relaxation under constant forces in VASP, 2 runs (24 atoms): 171 to 250 s each on 16 vCPUs (AMD EPYC).", "PBEsol levels on a fine mesh in VASP, 2 runs (24 atoms): 273 to 375 s each on 16 vCPUs (AMD EPYC).", "LDA relaxation in VASP (24 atoms): 692 s on 16 vCPUs (AMD EPYC).", "LDA forces on displaced atoms in VASP, 7 runs (24 atoms): 126 to 822 s each on 16 vCPUs (AMD EPYC, Intel Xeon).", "LDA permittivity and Born charges by perturbation theory in VASP (24 atoms): 608 s on 16 vCPUs (AMD EPYC).", "LDA relaxation under constant forces in VASP, 2 runs (24 atoms): 141 to 165 s each on 16 vCPUs (AMD EPYC).", "LDA levels on a fine mesh in VASP (24 atoms): 477 s on 16 vCPUs (AMD EPYC).", "HSE06 single point in VASP (24 atoms): 1,491 s on 32 vCPUs (AMD EPYC).", "dielectric-dependent hybrid single point in VASP (24 atoms): 1,123 s on 32 vCPUs (AMD EPYC).", "r²SCAN+rVV10 permittivity and Born charges in finite fields in VASP (24 atoms): 2,656 s on 32 vCPUs (AMD EPYC)."]}